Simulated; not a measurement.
{"formula": "La3CoSn7", "space_group": "Amm2", "property": "orbital make-up of the electronic states", "method": {"name": "r²SCAN, with Löwdin's projections of the states", "program": "our DFT code", "known_error": "In our tests on 61 crystals, our DFT code and VASP agreed within 0.05 eV on a centre and 1 point on a share nine times in ten, but another choice of orbitals often changes a share by 10 to 60% of itself, and typically moves a centre by 0.1 eV, or by 0.3 for an early metal's d and 0.7 for a metal's p."}, "notes": ["Our DFT code projects the states on free atoms' orbitals, made orthogonal by Löwdin's method, and our own script averages over energy, so counts and shares are approximate.", "A shell's centre is the mean energy of the middle 80% of its filled states, over all its element's atoms, and its marks are the means around their 10% and 90% points. Its count includes its share of the bonds, so a formally empty shell has one too.", "Energies are from the Fermi level, and states are counted down to −12 eV, or −17 for La 5d, Sn 5s and Sn 5p. A shell may have gaps between its marks, so its centre is a mean and needn't be a level. Weight in a distant band can pull a mark far out, and the centre too.", "Densities of states are of both spins, and are converged to about 5%, except beside narrow peaks and in dips. Those at the Fermi level are averaged over about 0.1 eV, so beside a steep edge they take in its tail.", "The rest of the states lies in shells that aren't named, such as most elements' outer s, or in no orbital, as between the atoms. Most metals' empty p shells aren't projected on, so their neighbours' counts and shares take in part of that weight.", "The d shell of La is wide enough to take in part of the neighbours' states, so its weight in the filled states and at the Fermi level can be too high.", "The f shell of La is empty in the free atom, so its count is mixed in from other states, and its weight in the filled states and at the Fermi level depends much on the projection.", "These states are calculated without spin–orbit coupling, which would split Sn 5p.", "The remaining notes are on the crystal's structure and ground state.", "r²SCAN puts the magnetic metals Cr, Fe and Co too low in energy beside many of their compounds, so one that has been made can seem unstable, most of all where that element is among its competing phases."], "structure": {"cell": {"a": 4.612, "b": 4.556, "c": 27.963}, "sites": [["La", "2a", 0, 0, 0], ["La", "2a", 0, 0, 0.3693], ["La", "2b", 0.5, 0, 0.6814], ["Co", "2b", 0.5, 0, 0.5568], ["Sn", "2a", 0, 0, 0.186], ["Sn", "2a", 0, 0, 0.5931], ["Sn", "2a", 0, 0, 0.7763], ["Sn", "2b", 0.5, 0, 0.0929], ["Sn", "2b", 0.5, 0, 0.2776], ["Sn", "2b", 0.5, 0, 0.4673], ["Sn", "2b", 0.5, 0, 0.9002]], "relaxed_in": "r²SCAN", "starting_structure": "a calculated one, made by putting other elements into a structure from the Materials Project or the Crystallography Open Database and relaxing it with the learned potential PET-OMat"}, "values": {"filled_shells": {"La 5d": {"electrons_per_atom": 2.3, "centre_eV": -2.25, "lower_mark_eV": -7.1, "upper_mark_eV": -0.4}, "La 4f": {"electrons_per_atom": 0.2, "centre_eV": -1.38, "lower_mark_eV": -4.8, "upper_mark_eV": -0.2}, "Co 3d": {"electrons_per_atom": 8.1, "centre_eV": -1.41, "lower_mark_eV": -2.7, "upper_mark_eV": -0.5}, "Sn 5s": {"electrons_per_atom": 1.4, "centre_eV": -7.17, "lower_mark_eV": -9.2, "upper_mark_eV": -3.6}, "Sn 5p": {"electrons_per_atom": 2.5, "centre_eV": -2.47, "lower_mark_eV": -6.4, "upper_mark_eV": -0.7}}, "states_at_the_fermi_level_per_eV_per_atom": 0.39, "mean_states_per_eV_per_atom_in_ranges_from_the_fermi_level": {"−1.5 to 0 eV": 0.78, "−0.3 to 0 eV": 0.47, "0 to 0.3 eV": 0.43, "0 to 1.5 eV": 0.56}, "shares_at_the_fermi_level_percent": {"Sn 5p": 40, "La 5d": 27, "Co 3d": 17, "Sn 5s": 7, "La 4f": 6, "the rest": 4}, "states_at_the_fermi_level_per_eV_per_atom_of_its_element": {"La 5d": 0.39, "La 4f": 0.081, "Co 3d": 0.71, "Sn 5s": 0.041, "Sn 5p": 0.25}}, "ground_state": {"method": "r²SCAN", "program": "our DFT code", "energy_above_hull_meV_per_atom": 7, "magnetic_order": "none"}, "notes_on_the_results": {"notes": ["Within 1.5 eV of the Fermi level the density of states, per eV and atom and averaged over about 0.1 eV, is highest (1.11) at −0.80 eV. It stays above half of that from −2.73 to −0.28 eV, which reaches beyond those 1.5 eV. Within 1.5 eV of the Fermi level it is lowest (0.38) at +0.50 eV."]}, "run_times": {"this_property": ["Our DFT code, r²SCAN single point with density of states (11 atoms, 8×8×8 k-mesh, 3,150-point k-mesh for the density of states): 3.0 min on 16 vCPUs (AMD EPYC)."]}}